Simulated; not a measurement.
{"formula": "Ca4MgAl2Si3O14", "space_group": "P1", "property": "second-order optical susceptibility", "method": {"name": "r²SCAN perturbation theory to third order, for the electrons at low frequency with the ions held", "program": "The DFT code, with our own scripts for the figures over directions", "known_error": "In our tests on 17 crystals with gaps over 1.5 eV in r²SCAN, a main entry was typically 15% from the one measured with infrared light and at worst 3 times it, in NaNO₂, and small entries were far rougher."}, "notes": ["The response has local fields but no excitons, and keeps r²SCAN's own gap, which is about 5.1 eV on its k-mesh, though a mesh can miss the band edges.", "d is half of χ⁽²⁾, in Voigt's notation with x, y and z along a, b and c. Symmetry, and Kleinman's at low frequency, gives the entries that aren't listed, and all change sign in the inverted crystal.", "A powder's d is Kurtz and Perry's root mean square over orientations, which ignores phase matching. The largest d is a size, without its sign.", "Miller's ratio is the powder's d over the cube of the mean linear susceptibility.", "The remaining notes are on the crystal's structure and ground state.", "The gap in r²SCAN is typically 20 to 30% too narrow, by our tests."], "values": {"powder_d_pm_per_V": 0.28, "largest_d_with_pump_and_harmonic_polarised_alike_pm_per_V": 0.5, "light_polarised_for_that_d": "at θ = 32° from z and φ = −28° from x", "d_pm_per_V": {"d13": -0.25, "d22": -0.24, "d12": 0.21, "d33": -0.17, "d14": 0.15, "d23": 0.15, "d16": -0.08, "d11": 0.07, "d32": 0.07, "d31": -0.04}, "refractive_indices_for_light_polarised": {"at θ = 63° from z and φ = −97° from x": 1.666, "at θ = 59° from z and φ = 11° from x": 1.67, "at θ = 43° from z and φ = 141° from x": 1.673}, "miller_ratio_pm_per_V": 0.05}, "structure": {"cell": {"a": 5.023, "b": 7.742, "c": 7.777, "alpha": 90.12, "beta": 89.68, "gamma": 89.62}, "sites": [["Ca", "1a", 0, 0, 0], ["Ca", "1a", 0.0238, 0.3421, 0.332], ["Ca", "1a", 0.0233, 0.849, 0.5247], ["Ca", "1a", 0.0347, 0.5292, 0.8442], ["Mg", "1a", 0.5222, 0.1776, 0.6641], ["Al", "1a", 0.5291, 0.6765, 0.1741], ["Al", "1a", 0.5688, 0.8137, 0.8133], ["Si", "1a", 0.4626, 0.0313, 0.3042], ["Si", "1a", 0.4741, 0.3224, 0.0303], ["Si", "1a", 0.585, 0.5349, 0.5222], ["O", "1a", 0.2275, 0.8096, 0.8139], ["O", "1a", 0.266, 0.5389, 0.5169], ["O", "1a", 0.3056, 0.0904, 0.477], ["O", "1a", 0.3316, 0.2924, 0.8483], ["O", "1a", 0.3312, 0.4989, 0.1093], ["O", "1a", 0.3242, 0.8483, 0.2467], ["O", "1a", 0.3469, 0.168, 0.1556], ["O", "1a", 0.7083, 0.6628, 0.6683], ["O", "1a", 0.7283, 0.6058, 0.3442], ["O", "1a", 0.7257, 0.7455, 0.0046], ["O", "1a", 0.7294, 0.3513, 0.5545], ["O", "1a", 0.7383, 0.9995, 0.7567], ["O", "1a", 0.7804, 0.0276, 0.3053], ["O", "1a", 0.792, 0.3239, 0.039]], "relaxed_in": "r²SCAN", "starting_structure": "a calculated one from the Materials Project"}, "ground_state": {"method": "r²SCAN", "program": "dft", "energy_above_hull_meV_per_atom": 35, "magnetic_order": "none"}, "run_times": {"this_property": ["r²SCAN DFPT Raman tensors and χ⁽²⁾ with their ground state (24 atoms, 12 k-points, 36-point k-mesh for the density and further k-points of its own for the field's response): 2.6 min on 16 vCPUs (Intel Xeon)."]}}